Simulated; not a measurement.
{"formula": "C26H26Br2CuN6O2S2", "space_group": "P-1", "property": "magnetic ground state among collinear orders", "method": {"name": "r²SCAN+rVV10", "program": "dft", "known_error": "On insulators without a U in our tests, it told rightly whether a magnet has a net moment or is an antiferromagnet in 124 of 135, missed measured ordered moments by 0.4 μB on average, and gave an order to 9 of 22 that really have none. Its competing phases and elements may have used any of our builds. Put on one zero, their energies agreed within 0.13 meV per atom in nine of ten, but about one magnetic run in fifty ended in another state."}, "notes": ["The moments are spins alone, and a site's is that within a sphere whose radius is about 0.4 of its atom's shortest bond.", "A label such as N1 counts that element's sites, in the structure's order.", "r²SCAN binds monovalent Cu in oxides too weakly against divalent Cu and the metal, by about 0.1 eV for each Cu atom in our test against measurement. So it makes Cu₂O unstable against CuO and Cu, though the real one is stable. r²SCAN binds monovalent Cu in halides too weakly against divalent Cu and the metal, by 0.3 to 0.5 eV for each Cu atom in our tests against measurement. So it makes the real CuCl, CuBr and CuI unstable, and halides with less Cu too stable.", "Without a U, the gap in r²SCAN+rVV10 of a compound with moments on an open d shell can be several times too narrow."], "caution": "Some of these results are doubtful; see the notes after them.", "structure": {"cell": {"a": 7.768, "b": 8.13, "c": 12.315, "alpha": 104.65, "beta": 92.53, "gamma": 117.33}, "sites": [["N", "2i", 0.0428, 0.8207, 0.0669], ["N", "2i", 0.2966, 0.8317, 0.9647], ["N", "2i", 0.3645, 0.8883, 0.7961], ["H", "2i", 0.0727, 0.1313, 0.3835], ["H", "2i", 0.1405, 0.4203, 0.7448], ["H", "2i", 0.1359, 0.4967, 0.2168], ["H", "2i", 0.1571, 0.6171, 0.4114], ["H", "2i", 0.1868, 0.2156, 0.8477], ["H", "2i", 0.1917, 0.9185, 0.3849], ["H", "2i", 0.2411, 0.377, 0.3935], ["H", "2i", 0.2368, 0.6021, 0.6048], ["H", "2i", 0.3128, 0.1987, 0.3477], ["H", "2i", 0.336, 0.6203, 0.0772], ["H", "2i", 0.4019, 0.2052, 0.7464], ["H", "2i", 0.4006, 0.7861, 0.9543], ["H", "2i", 0.4499, 0.8238, 0.8029], ["Cu", "1a", 0, 0, 0], ["C", "2i", 0.0434, 0.3674, 0.8029], ["C", "2i", 0.0709, 0.2528, 0.8596], ["C", "2i", 0.1086, 0.5891, 0.1766], ["C", "2i", 0.1839, 0.7725, 0.0446], ["C", "2i", 0.2093, 0.7454, 0.4849], ["C", "2i", 0.2226, 0.6586, 0.0994], ["C", "2i", 0.2287, 0.916, 0.4698], ["C", "2i", 0.2275, 0.2431, 0.4043], ["C", "2i", 0.2499, 0.8847, 0.8759], ["C", "2i", 0.2536, 0.7359, 0.5927], ["C", "2i", 0.2961, 0.0824, 0.5639], ["C", "2i", 0.3197, 0.9019, 0.6865], ["C", "2i", 0.344, 0.0753, 0.6731], ["O", "2i", 0.1141, 0.925, 0.8674], ["S", "2i", 0.3294, 0.3051, 0.5521], ["Br", "2i", 0.3923, 0.3181, 0.1194]], "relaxed_in": "r²SCAN+rVV10", "starting_structure": "a measured one from the Crystallography Open Database"}, "values": {"magnetic_order": "ferromagnetic", "kind_of_order_is_decided_in_this_method": false, "net_moment_μB_per_formula_unit": 1.0, "magnetisation_T": 0.018, "site_moments_μB": {"N1": 0.05, "Cu": 0.68, "O": 0.05}}, "ground_state": {"method": "r²SCAN+rVV10", "program": "dft", "energy_above_hull_meV_per_atom": 194}, "notes_on_the_results": {"notes": ["The magnetic order is undecided, since the lowest states are too close to rank with confidence. One of them has opposed spins and no net moment, and the values are for another. The spins lie 7.8 Å or more apart and hardly couple, so they would be paramagnetic at all but the lowest temperatures.", "This is the lowest state found from nine collinear starts. With the full k-points, and relaxed only where that promised a gain, the best other state, in which the share of Cu–Cu pairs that are opposed is none at 7.77 Å, all at 8.13 Å and none at 12.31 Å, lies within 0.1 meV per Cu of it."]}}